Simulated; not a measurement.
{"formula": "Cd2(PO4)(OH)", "space_group": "P-1", "property": "spin–orbit splittings at the band edges", "method": {"name": "r²SCAN with spin–orbit coupling", "program": "dft", "known_error": "In our tests on 11 semiconductors with no atom heavier than tellurium, r²SCAN's split-off energies were typically 5% under the measured ones (in Carrier and Wei, arXiv:cond-mat/0403409), while its gaps are usually too narrow, and its spin splittings have had only one test against measurement (Sakano et al., arXiv:1205.3005)."}, "notes": ["The bands, and so the gap, were made self-consistent with spin–orbit coupling, with no atom moved.", "The crystal has an inversion, which with time reversal keeps every level twofold, so no band's spins are split.", "Coordinates of k are in the reciprocal axes of the conventional cell.", "The remaining notes are on the crystal's structure and ground state.", "The gap in r²SCAN is typically 20 to 30% too narrow, by our tests."], "structure": {"cell": {"a": 6.06, "b": 6.081, "c": 6.68, "alpha": 79.38, "beta": 78.16, "gamma": 85.87}, "sites": [["Cd", "2i", 0.0309, 0.253, 0.313], ["Cd", "2i", 0.3726, 0.7505, 0.0149], ["H", "2i", 0.4247, 0.4213, 0.3328], ["P", "2i", 0.1665, 0.2399, 0.7784], ["O", "2i", 0.0083, 0.7436, 0.0197], ["O", "2i", 0.0585, 0.1122, 0.6442], ["O", "2i", 0.23, 0.4737, 0.6576], ["O", "2i", 0.3659, 0.4038, 0.2122], ["O", "2i", 0.3798, 0.1081, 0.8362]], "relaxed_in": "r²SCAN", "starting_structure": "a guess, made by putting other elements into another crystal's structure, and relaxing or resizing it with learned potentials"}, "values": {"r²SCAN_gap_without_the_coupling_eV": 2.9, "r²SCAN_gap_with_the_coupling_eV": 2.9, "valence_top_at": "zone-boundary point k = (0.5, 0, 0.5)", "conduction_bottom_at": "Γ", "valence_spin_splitting_meV": 0, "valence_spin_splitting_coefficient_α_eV_Å": 0, "conduction_spin_splitting_meV": 0, "conduction_spin_splitting_coefficient_α_eV_Å": 0}, "ground_state": {"method": "r²SCAN", "program": "dft", "energy_above_hull_meV_per_atom": 9, "magnetic_order": "none"}, "notes_on_the_results": {"notes": ["Without the coupling, neither edge is a threefold level that lies clear of the other bands, so no split-off energy is given."]}, "run_times": {"this_property": ["r²SCAN+SOC single point with band energies (18 atoms, 48 k-points, with a search for the band edges over many further k-points): 25 s on 16 vCPUs (Intel Xeon)."]}}